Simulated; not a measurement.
{"formula": "CaAgO2", "space_group": "Cmmm", "property": "plasma frequency and Fermi velocity", "method": {"name": "r²SCAN", "program": "The DFT code and BoltzTraP2 26.3.1", "known_error": "In our tests on 28 metals, its plasma frequencies missed the measured ones by 13% in the median and were mostly too high, most of all in the magnets Fe and FeSn, at 1.7 and 2.6 times the measured."}, "notes": ["BoltzTraP2 interpolated the bands from 844 irreducible k-points. The sums over the Fermi surface are at 300 K, without spin–orbit coupling. The plasma frequency is Drude's, unscreened. All electrons are taken to have one mean free path λ, which isn't calculated. Correlations that make electrons heavier are left out."], "caution": "The crystal's structure or ground state is in some doubt; see the notes after the results.", "values": {"plasma_frequency_eV": 2.66, "rms_fermi_velocity_1e5_m_per_s": 4.3, "resistivity_times_mean_free_path_1e-16_ohm_m2": 30.8, "lowest_plasma_frequency_eV": 1.86, "highest_plasma_frequency_eV": 3.12, "resistivity_times_mean_free_path_along_best_axis_1e-16_ohm_m2": 23.9, "resistivity_times_mean_free_path_along_worst_axis_1e-16_ohm_m2": 54.8}, "structure": {"cell": {"a": 6.707, "b": 9.529, "c": 3.302}, "sites": [["Ag", "2a", 0, 0, 0], ["Ag", "2b", 0.5, 0, 0], ["Ca", "4f", 0.25, 0.25, 0.5], ["O", "4h", 0.2082, 0, 0.5], ["O", "4i", 0, 0.2771, 0]], "relaxed_in": "r²SCAN", "starting_structure": "a calculated one from the Materials Project"}, "ground_state": {"method": "r²SCAN", "program": "dft", "energy_above_hull_meV_per_atom": 20, "magnetic_order": "none"}, "notes_on_the_results": {"notes": ["The plasma frequency is 3.12 eV along a, 2.83 along c and 1.86 along b, with a root mean square of 2.66. On their own k-mesh, these sums have 0.19 states per eV and atom at the Fermi level.", "The resistivity times λ is 23.9 × 10⁻¹⁶ Ω m² along a, 26.7 along c and 54.8 along b, with a harmonic mean of 30.8.", "The remaining notes are on the crystal's structure and ground state.", "The crystal lies 20 meV per atom above another structure of this formula, one built by analogy with a form of SrAgO₂, in space group C2/m.", "By the formula's charges, there are holes on its Ag or its anions, which r²SCAN may spread too far. So the real crystal may have moments or a gap, as most other salts with such holes do in our calculations."]}, "run_times": {"this_property": ["r²SCAN single point with band energies (8 atoms, 384 k-points, bands at 126 k-points): 16 s on 4 vCPUs (AMD EPYC).", "r²SCAN single point with band energies, 4 runs (8 atoms, 384 k-points): from 9 s (bands at 336 k-points) to 12 s (bands at 320 k-points) on 16 vCPUs, summing to 44 s.", "BoltzTraP2, band interpolation and Boltzmann transport, 3 runs (8 atoms, 2 bands): from 3 s (126 irreducible k-points) to 5 s (844 irreducible k-points) on 4 vCPUs (Intel Xeon), summing to 11 s.", "Together these used 14 vCPU-minutes."]}}